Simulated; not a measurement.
{"formula": "Sr6YFe(BO3)6", "space_group": "R-3", "property": "phonon spectrum", "method": {"name": "harmonic phonons by finite displacements in r²SCAN+U", "program": "The DFT code for the forces and phonopy 4.13 for the interpolation, with our own scripts for the force constants and sums", "known_error": "In our tests of r²SCAN on magnetic insulators, mostly with a U, the highest optical frequency at Γ, without any longitudinal shift, was typically 1% from the measured one and at worst 35% (17 crystals), and the entropy, which lacks the spins' part, up to 22% too low (4)."}, "notes": ["The force constants are from frozen waves at 4 distinct wavevectors, on a superlattice that is at least 15 Å across.", "The LO–TO splitting is from Born charges and ε∞ found by perturbation theory with PBEsol+U, on the crystal as relaxed in PBEsol+U, with a U of 3.5 eV on Fe, so the longitudinal modes and the highest frequency are less sure than the rest.", "The optical frequencies at Γ are without the shift of the longitudinal modes.", "The sums over the modes are given whether or not the crystal survives to each temperature, and leave out anharmonicity, thermal expansion and the spins' part.", "An instability between the calculated wavevectors could be missed, as could a weak one to a uniform strain.", "The Debye temperature is that of a Debye spectrum with the same mean frequency, and can lie far from the usual one, which rests on the sound waves.", "The dispersion's lines are in the reciprocal axes of the conventional cell, and run from Γ up to the wave that doubles the primitive cell. A point with * is interpolated, which is least sure for the lowest branches, and can make a real mode imaginary. At ζ = 0 the longitudinal modes have their shift for that direction. Only the lowest and the highest modes are listed, and … stands for the rest.", "Wavevectors q are in the reciprocal axes of the conventional cell. After ≡ comes the shortest equivalent one.", "The remaining notes are on the crystal's structure and ground state.", "In our tests on oxides, the gap in r²SCAN with a U missed measured ones by 0.5 eV on average, and was about as often too wide as too narrow.", "r²SCAN+U can choose the wrong magnetic order, or give one to a crystal that really has none."], "caution": "The crystal's structure or ground state is in some doubt; see the notes after the results.", "structure": {"cell": {"a": 12.202, "c": 9.182}, "sites": [["Sr", "18f", 0.043, 0.4714, 0.3062], ["Y", "3a", 0, 0, 0], ["Fe", "3b", 0, 0, 0.5], ["B", "18f", 0.0574, 0.1939, 0.2403], ["O", "18f", 0.0055, 0.263, 0.1904], ["O", "18f", 0.0341, 0.872, 0.1496], ["O", "18f", 0.0461, 0.1596, 0.386]], "relaxed_in": "r²SCAN+U (U = 2.5 eV on Fe)", "starting_structure": "a calculated one from the Materials Cloud three-dimensional crystals database, as copied in the data set Massive Atomic Diversity"}, "values": {"has_imaginary_modes": false, "highest_frequency_cm-1": 1354, "optical_frequencies_at_gamma_cm-1": [93, 100, 102, 102, 103, 103, 110, 118, 118, 119, 135, 135, 150, 150, 154, 155, 155, 166, 168, 168, 178, 178, 193, 193, 193, 193, 200, 207, 207, 213, 217, 217, 230, 230, 232, 238, 238, 238, 261, 261, 268, 274, 275, 289, 289, 292, 292, 315, 331, 331, 337, 341, 341, 343, 343, 365, 428, 577, 577, 579, 579, 581, 585, 593, 601, 601, 607, 613, 613, 746, 746, 752, 762, 762, 768, 925, 930, 930, 934, 934, 942, 1192, 1194, 1194, 1221, 1221, 1293, 1293, 1293, 1298, 1298, 1313, 1314], "highest_longitudinal_frequency_at_gamma_cm-1": 1345, "frequencies_at_zone_boundary_cm-1": {"q = (1/2, 0, 1/2)": [66, 74, 75, 83, 92, 93, 96, 110, 112, 117, 120, 121, 123, 130, 131, 143, 144, 145, 146, 153, 164, 165, 169, 173, 178, 187, 188, 196, 197, 202, 208, 209, 214, 216, 219, 226, 230, 235, 242, 243, 247, 252, 257, 266, 276, 291, 293, 293, 300, 307, 321, 332, 335, 343, 344, 348, 348, 354, 387, 428, 574, 574, 578, 580, 584, 587, 595, 597, 605, 611, 613, 615, 746, 750, 756, 763, 766, 767, 925, 927, 929, 935, 937, 941, 1198, 1207, 1209, 1214, 1252, 1265, 1280, 1296, 1303, 1316, 1328, 1349], "q = (0, 1/2, 1) ≡ (1/2, 1/2, 0)": [72, 77, 81, 86, 88, 92, 96, 104, 110, 113, 115, 120, 123, 131, 138, 141, 143, 144, 145, 157, 162, 168, 170, 176, 177, 178, 178, 189, 198, 200, 209, 210, 218, 225, 227, 232, 232, 234, 239, 246, 253, 254, 260, 268, 277, 280, 290, 291, 301, 305, 307, 324, 329, 340, 345, 354, 358, 358, 390, 428, 575, 577, 580, 581, 584, 590, 595, 600, 603, 604, 613, 615, 746, 748, 757, 764, 767, 770, 927, 927, 930, 935, 938, 941, 1193, 1197, 1200, 1211, 1218, 1276, 1288, 1292, 1302, 1326, 1332, 1349], "q = (0, 0, 3/2) ≡ (0, 1, 1/2)": [74, 74, 83, 83, 83, 97, 105, 106, 106, 107, 107, 122, 127, 127, 132, 132, 145, 148, 156, 156, 162, 164, 164, 176, 182, 186, 186, 191, 191, 202, 208, 208, 212, 221, 221, 231, 231, 232, 232, 242, 249, 253, 276, 276, 277, 279, 279, 300, 300, 309, 317, 326, 326, 348, 348, 354, 358, 363, 363, 434, 576, 576, 581, 581, 589, 590, 594, 594, 605, 607, 607, 618, 746, 746, 754, 768, 768, 769, 925, 925, 926, 939, 939, 939, 1203, 1203, 1208, 1208, 1223, 1246, 1289, 1289, 1312, 1333, 1333, 1344]}, "dispersion_cm-1": {"(ζ, 0, 0)": {"ζ = 0": [0, 0, 0, 93, 100, 102, 103, 103, 104, 110, 118, 119, 121, 135, 135, 150, 151, 154, 155, "…", 1293, 1298, 1298, 1313, 1314, 1345], "ζ = 3/4*": [68, 76, 86, 89, 92, 98, 99, 103, 106, 109, 111, 117, 123, 131, 132, "…", 1288, 1307, 1324, 1332, 1349], "ζ = 3/2": [72, 77, 81, 86, 88, 92, 96, 104, 110, 113, 115, 120, 123, 131, 138, "…", 1292, 1302, 1326, 1332, 1349]}, "(ζ, ζ, 0)": {"ζ = 0": [0, 0, 0, 93, 100, 102, 103, 103, 104, 110, 118, 119, 121, 135, 135, 150, 151, 154, 155, "…", 1293, 1298, 1298, 1313, 1314, 1345], "ζ = 1/3*": [54, 57, 84, 92, 94, 97, 100, 102, 107, 112, 116, 119, 121, 125, 131, "…", 1294, 1301, 1322, 1333, 1346], "ζ = 1/2": [72, 77, 81, 86, 88, 92, 96, 104, 110, 113, 115, 120, 123, 131, 138, "…", 1292, 1302, 1326, 1332, 1349]}, "(0, 0, ζ)": {"ζ = 0": [0, 0, 0, 93, 100, 102, 102, 103, 103, 110, 118, 118, 129, 135, 135, 150, 151, 154, 155, 155, 168, 168, 172, "…", 1293, 1295, 1298, 1298, 1314, 1333], "ζ = 3/4*": [78, 78, 89, 89, 89, 95, 95, 95, 98, 113, 113, 118, 131, 131, 139, 143, 143, 145, 157, 159, 161, 161, "…", 1283, 1283, 1290, 1306, 1323, 1323, 1354], "ζ = 3/2": [74, 74, 83, 83, 83, 97, 105, 106, 106, 107, 107, 122, 127, 127, 132, 132, 145, 148, 156, 156, 162, 164, 164, "…", 1246, 1289, 1289, 1312, 1333, 1333, 1344]}}, "density_of_states": {"bin_width_cm-1": 100, "percent_of_modes": [7, 23, 20, 11, 1, 8, 4, 6, 0, 6, 0, 2, 7, 4]}, "mean_frequency_cm-1": 470, "mean_frequency_by_element_cm-1": {"Sr": 136, "Y": 185, "Fe": 255, "B": 898, "O": 466}, "debye_temperature_of_the_mean_frequency_K": 901, "widest_gap_cm-1": 249, "branch_groups": [{"branches": 59, "range_cm-1": [0, 408], "kinetic_energy_percent": {"O": 54, "Sr": 30}}, {"branches": 1, "range_cm-1": [427, 434], "kinetic_energy_percent": {"O": 88, "B": 11}}, {"branches": 12, "range_cm-1": [574, 620], "kinetic_energy_percent": {"O": 90}}, {"branches": 6, "range_cm-1": [746, 770], "kinetic_energy_percent": {"B": 77, "O": 23}}, {"branches": 6, "range_cm-1": [925, 943], "kinetic_energy_percent": {"O": 99}}, {"branches": 12, "range_cm-1": [1192, 1354], "kinetic_energy_percent": {"B": 73, "O": 27}}], "zero_point_energy_meV_per_atom": 87.4, "vibrational_free_energy_meV_per_atom": {"50 K": 87, "100 K": 86, "200 K": 76, "298 K": 60, "600 K": -21, "1000 K": -181}, "vibrational_entropy_J_per_K_mol_atoms": {"50 K": 1.2, "100 K": 5.0, "200 K": 12.6, "298 K": 18.7, "600 K": 32.3, "1000 K": 43.9}, "isochoric_heat_capacity_J_per_K_mol_atoms": {"50 K": 3.0, "100 K": 8.1, "200 K": 13.8, "298 K": 17.0, "600 K": 21.6, "1000 K": 23.5}, "isochoric_specific_heat_at_298_K_J_per_g_K": 0.531, "mean_on_site_force_constant_N_per_m": {"Sr": 115, "Y": 238, "Fe": 257, "B": 617, "O": 299}, "rms_displacement_along_one_axis_at_298_K_Å": {"Sr": 0.084, "Y": 0.073, "Fe": 0.07, "B": 0.077, "O": 0.092}, "rms_displacement_along_one_axis_at_0_K_Å": {"Sr": 0.041, "Y": 0.036, "Fe": 0.039, "B": 0.052, "O": 0.059}, "rms_displacement_by_axis_at_298_K_Å": {"Sr": {"c": 0.083, "perpendicular to c": 0.085}, "Y": {"c": 0.068, "perpendicular to c": 0.075}, "Fe": {"c": 0.067, "perpendicular to c": 0.071}, "B": {"c": 0.074, "perpendicular to c": 0.078}, "O": {"c": 0.086, "perpendicular to c": 0.096}}}, "ground_state": {"method": "r²SCAN+U", "program": "dft", "energy_above_hull_meV_per_atom": 0, "magnetic_order": "ferromagnetic", "kind_of_order_is_decided_in_this_method": false}, "notes_on_the_results": {"notes": ["The zone's boundary is listed only where a wave doubles the cell. The softest mode there has 69% of its kinetic energy on Sr and 20% on O. Sr moves furthest.", "The forces are those of its calculated ferromagnetic order at 0 K.", "The remaining notes are on the crystal's structure and ground state.", "The magnetic order is undecided, since the lowest states are too close to rank with confidence. The spins lie 7.7 Å or more apart and hardly couple, so they would be paramagnetic at all but the lowest temperatures."]}, "run_times": {"this_property": ["r²SCAN+U single point, 150 runs (spin-polarised): from 14 s (32 atoms, 4×4×4 k-mesh) to 2.0 min (64 atoms, 32 k-points) on 16 vCPUs (AMD EPYC), summing to 3.0 h.", "PBEsol+U single point (32 atoms, 3×3×3 k-mesh, spin-polarised): 13 s on 4 vCPUs (AMD EPYC).", "PBEsol+U single point (32 atoms, 100 k-points, spin-polarised): 11 s on 16 vCPUs (AMD EPYC).", "PBEsol+U relaxation (32 atoms, 3×3×3 k-mesh, spin-polarised, 7 steps): 14 s on 16 vCPUs (AMD EPYC).", "PBEsol+U single point with band energies, 5 runs (32 atoms, 100 k-points, spin-polarised): from 16 s (bands at 19 k-points) to 33 s (bands at 52 k-points) on 16 vCPUs (AMD EPYC), summing to 1.7 min.", "PBEsol+U DFPT permittivity and Born charges with their ground state (32 atoms, 54 k-points, 96-point k-mesh for the field's response in a reduced basis, spin-polarised): 6.2 min on 16 vCPUs (AMD EPYC).", "phonopy, phonon spectrum and thermal properties from given force constants (32 atoms): 6 s on 4 vCPUs (AMD EPYC).", "phonopy, phonon density of states from given force constants (32 atoms): 3 s on 4 vCPUs (AMD EPYC).", "phonopy, phonon dispersion from given force constants (32 atoms): 2 s on 4 vCPUs (AMD EPYC).", "Together these used 51 vCPU-hours."]}}